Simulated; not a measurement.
{"formula": "Pb4Hf2Sb2O13", "space_group": "Imm2", "property": "band gap", "method": {"name": "HSE06, without phonons or spin–orbit coupling, but for the values that name the coupling", "program": "dft", "known_error": "In our tests on 31 oxides and halides of Zn, Cd, Ga, In, Ge, Sn or Sb, HSE06's gap was nearly always narrower than the measured one, by 0.55 eV on average."}, "notes": ["The change that spin–orbit coupling makes to the gap is from HSE06 made self-consistent with it.", "Coordinates of k are in the reciprocal axes of the conventional cell."], "structure": {"cell": {"a": 7.527, "b": 7.56, "c": 10.646}, "sites": [["Pb", "4c", 0.2468, 0, 0], ["Pb", "4d", 0, 0.2513, 0.2533], ["Hf", "4d", 0, 0.2515, 0.7524], ["Sb", "4c", 0.2507, 0, 0.5022], ["O", "2a", 0, 0, 0.1311], ["O", "2a", 0, 0, 0.435], ["O", "2a", 0, 0, 0.8356], ["O", "2b", 0, 0.5, 0.0674], ["O", "2b", 0, 0.5, 0.6779], ["O", "8e", 0.2014, 0.3127, 0.8785], ["O", "8e", 0.2039, 0.1892, 0.626]], "relaxed_in": "r²SCAN", "starting_structure": "a calculated one from the Materials Project"}, "values": {"band_gap_eV": 2.45, "gap_type": "indirect", "valence_top_at": "zone-boundary point k = (0, 0, 1)", "conduction_bottom_at": "Γ", "least_direct_gap_eV": 3.32, "least_direct_gap_at": "Γ", "band_gap_with_spin_orbit_eV": 2.32, "least_direct_gap_with_spin_orbit_eV": 3.19}, "ground_state": {"method": "r²SCAN", "program": "dft", "energy_above_hull_meV_per_atom": 0, "band_gap_eV": 1.86, "band_gap_with_spin_orbit_eV": 1.73, "magnetic_order": "none"}, "run_times": {"this_property": ["HSE06 single point with band energies, 2 runs (21 atoms): 13 s (16 k-points, bands at 1 k-point) and 22 s (3×3×3 k-mesh, bands at 5 k-points) on 16 vCPUs (AMD EPYC).", "HSE06+SOC single point with band energies (21 atoms, 16 k-points, bands at 1 k-point): 78 s on 32 vCPUs (AMD EPYC).", "Together these used 51 vCPU-minutes."]}}